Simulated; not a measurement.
{"formula": "Sr2EuReO6", "space_group": "P2_1/c", "property": "magnetic ground state among collinear orders", "method": {"name": "r²SCAN", "program": "dft", "known_error": "On compounds whose moments are Eu's in our tests, it told rightly whether a magnet has a net moment or is an antiferromagnet in 40 of 65, gave a net moment to 25 of the 51 antiferromagnets, and gave moments to all 6 that have no magnetic order. Its competing phases and elements may have used any of our builds. Put on one zero, their energies agreed within 0.13 meV per atom in nine of ten, but about one magnetic run in fifty ended in another state."}, "notes": ["The moments are spins alone, and a site's is that within a sphere whose radius is about 0.4 of its atom's shortest bond. That holds only a third to three quarters of a 4d or 5d ion's spin.", "The values with spin–orbit coupling rest on a further run, with no atom moved and the spins started along c. All the others leave it out.", "The polarisation is averaged over about 0.1 eV.", "r²SCAN can make the volume of a compound of divalent Eu 5% too small. It also binds trivalent Eu too weakly, by about 0.6 eV for each Eu atom beyond its usual error, in our test against measurement.", "The magnetic orders were compared without spin–orbit coupling, which is strong on Re, and can change which is lowest.", "r²SCAN can give a metal moments that are too large, or that the real one lacks, and can choose the wrong order."], "caution": "Some of these results are doubtful; see the notes after them.", "structure": {"cell": {"a": 5.814, "b": 5.94, "c": 10.077, "beta": 124.63}, "sites": [["Sr", "4e", 0.2617, 0.0449, 0.7503], ["Eu", "2a", 0, 0, 0], ["Re", "2d", 0.5, 0, 0.5], ["O", "4e", 0.1878, 0.0284, 0.2752], ["O", "4e", 0.2761, 0.6857, 0.0425], ["O", "4e", 0.3686, 0.2302, 0.0514]], "relaxed_in": "r²SCAN", "starting_structure": "a guess, made by putting other elements into another crystal's structure, and relaxing or resizing it with learned potentials"}, "values": {"magnetic_order": "ferromagnetic", "kind_of_order_is_decided_in_this_method": true, "net_moment_μB_per_formula_unit": 8.0, "magnetisation_T": 0.65, "site_moments_μB": {"Eu": 6.3, "Re": 0.71}, "spin_polarisation_at_fermi_level_percent": 100, "whole_band_gap_of_the_insulating_spin_eV": 3.26, "with_spin_orbit": {"sizes_of_spin_moments_μB": {"Eu": 6.26, "Re": 0.69}, "net_spin_moment_μB_per_formula_unit": 7.92}, "without_it_on_the_same_k_points": {"sizes_of_spin_moments_μB": {"Eu": 6.3, "Re": 0.71}, "net_spin_moment_μB_per_formula_unit": 8.0}, "list_of_orders": [{"order": "parallel spins", "energy_meV_per_magnetic_atom": 0}, {"order": "spins opposed in none of the Re–Re pairs at 5.81 Å, half at 5.85 Å and none at 5.94 Å", "energy_meV_per_magnetic_atom": 11.4}, {"order": "spins opposed in half of the Re–Re pairs at 5.81 Å, 1/4 at 5.85 Å and half at 5.94 Å", "energy_meV_per_magnetic_atom": 13.9}, {"order": "spins opposed in all of the Re–Re pairs at 5.81 Å, half at 5.85 Å and all at 5.94 Å", "energy_meV_per_magnetic_atom": 27}, {"order": "Eu opposed to Re", "energy_meV_per_magnetic_atom": 79}]}, "ground_state": {"method": "r²SCAN", "program": "dft", "energy_above_hull_meV_per_atom": 5}, "notes_on_the_results": {"notes": ["By their coarse meshes of k-points, the list's energies can be several meV off.", "Its Eu has a moment of about 6 μB, which marks it as trivalent, or nearly so. The real trivalent ion has no moment in its ground state, since its orbital moment, which is left out here, cancels its spin. r²SCAN also puts its one empty majority-spin 4f level at or just above the Fermi level, which closes any real gap or makes it far too narrow.", "This is the lowest state found from 19 collinear starts. The list's distances and energies, per Eu or Re atom, are from rougher runs with fewer k-points, on the structure relaxed from parallel spins. With the two compared states relaxed and with the full k-points, the best other state of short period (spins opposed in all of the pairs at 5.81 Å, half at 5.85 Å and all at 5.94 Å) lies 19.5 meV per Eu or Re atom higher. An order that turns over less often, as with two layers up and two down, or unevenly, as with one spin in four, lies closer to parallel spins, at +10.5 meV per Eu or Re atom with the full k-points, but isn't counted as the best other state. At least one more order whose period is longer than the shortest in its direction lies closer too, and isn't counted either. The list leaves out further states, from +27 up.", "It is a half-metal, with its gap in the minority spin. r²SCAN puts europium's filled 4f states too high, which often closes a gap, and then makes its magnetic order and spin polarisation unreliable. In that functional the crystal's electrons nearly fill whole bands, so the real one may well be a semiconductor."]}}